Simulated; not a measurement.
{"formula": "C5H8CuO5", "space_group": "P2_1/c", "property": "effective masses", "method": {"name": "r²SCAN+rVV10 without spin–orbit coupling or phonons, as the bare bands' conductivity masses, averaged over each edge's carriers at 300 K", "program": "The DFT code and BoltzTraP2 26.3.1"}, "notes": ["The layers lie in the bc plane.", "A carrier's mass is the harmonic mean over directions.", "The distance to the next band is the least at one k-point, among the states within 0.1 eV of the edge.", "A density-of-states mass is that of one band with both spins which would hold as many carriers.", "The moments are held in their order, which a real crystal may have lost at 300 K. Another order, even of nearly the same energy, can halve or double a heavy mass.", "Values are capped at 50 mₑ. A heavier mass is only rough, and the interpolation's noise can make it far too light.", "Coordinates of k are in the reciprocal axes of the conventional cell.", "The remaining notes are on the crystal's structure and ground state.", "r²SCAN binds monovalent Cu in oxides too weakly against divalent Cu and the metal, by about 0.1 eV for each Cu atom in our test against measurement. So it makes Cu₂O unstable against CuO and Cu, though the real one is stable.", "Without a U, the gap in r²SCAN+rVV10 of a compound with moments on an open d shell can be several times too narrow.", "r²SCAN+rVV10 can choose the wrong magnetic order, or give one to a crystal that really has none."], "caution": "Some of these results are doubtful; see the notes after them.", "values": {"electron_mass_mₑ": 19, "electron_masses_by_direction_mₑ": {"along c": 10, "along b": 17, "normal to the bc plane": "over 50"}, "electron_mass_within_layers_mₑ": 13, "electron_density_of_states_mass_mₑ": 11, "effective_density_of_conduction_states_at_300_K_per_cm3": 8.6e+20, "conduction_bottom_at": "near k = (0.49, 0.34, 0)", "distance_to_the_next_conduction_band_of_its_spin_eV": 0.0, "distance_to_the_conduction_bottom_of_the_other_spin_eV": 2.39, "hole_mass_mₑ": 49, "hole_masses_by_direction_mₑ": {"along b": 31, "at 11° from the normal to the bc plane": "over 50", "at 11° from c": "over 50"}, "hole_mass_within_layers_mₑ": 47, "hole_density_of_states_mass_mₑ": 12, "effective_density_of_valence_states_at_300_K_per_cm3": 1e+21, "valence_top_at": "zone-boundary point k = (0.5, 0, 0)", "distance_to_the_next_valence_band_of_its_spin_eV": 0.0, "distance_to_the_valence_top_of_the_other_spin_eV": 0.06}, "structure": {"cell": {"a": 8.591, "b": 8.476, "c": 9.25, "beta": 105.35}, "sites": [["Cu", "4e", 0.1683, 0.1326, 0.3745], ["H", "4e", 0.1467, 0.5802, 0.0712], ["H", "4e", 0.1856, 0.0952, 0.6392], ["H", "4e", 0.192, 0.6382, 0.395], ["H", "4e", 0.3265, 0.732, 0.0183], ["H", "4e", 0.4003, 0.5924, 0.4589], ["H", "4e", 0.4133, 0.5136, 0.8592], ["H", "4e", 0.444, 0.7013, 0.787], ["H", "4e", 0.4709, 0.0322, 0.7723], ["C", "4e", 0.1267, 0.6272, 0.6742], ["C", "4e", 0.2451, 0.1187, 0.0938], ["C", "4e", 0.2719, 0.5581, 0.6261], ["C", "4e", 0.2982, 0.6447, 0.4904], ["C", "4e", 0.4235, 0.5766, 0.759], ["O", "4e", 0.0725, 0.5553, 0.7709], ["O", "4e", 0.0681, 0.7445, 0.1182], ["O", "4e", 0.2031, 0.0199, 0.5645], ["O", "4e", 0.2104, 0.2071, 0.1916], ["O", "4e", 0.2628, 0.1703, 0.9718]], "relaxed_in": "r²SCAN+rVV10", "starting_structure": "a measured one from the Crystallography Open Database"}, "ground_state": {"method": "r²SCAN+rVV10", "program": "dft", "energy_above_hull_meV_per_atom": 131, "magnetic_order": "ferromagnetic", "kind_of_order_is_decided_in_this_method": false}, "notes_on_the_results": {"notes": ["Electrons, whose edge lies at a point near k = (0.49, 0.34, 0): 10.5 mₑ along c, 17.3 along b and 380 normal to the bc plane, with a harmonic mean of 19.2. Within the layers the mass runs from 10.5 mₑ along c to 17.3 along b, with a harmonic mean of 13.0. Their density-of-states mass, that of one band with both spins which would hold as many carriers as all their valleys do, is 10.5 mₑ. At the edge's own wavevector, the next band of its spin lies 0.04 eV higher. Among the states within 0.1 eV of the edge, that vertical distance falls to zero. The other spin's edge lies about 2.39 eV higher.", "Holes, whose edge lies at the zone-boundary point k = (0.5, 0, 0): 30.6 mₑ along b, 54 at 11° from the normal to the bc plane and 100 at 11° from c, with a harmonic mean of 49.1. Within the layers the mass runs from 30.6 mₑ along b to 98 along c, with a harmonic mean of 46.7, or 38.0 with the heavier counted as 50. Their density-of-states mass, that of one band with both spins which would hold as many carriers as all their valleys do, is 11.7 mₑ. At the edge's own wavevector, the next band of its spin lies 0.04 eV lower. Among the states within 0.1 eV of the edge, that vertical distance falls to zero. The other spin's edge lies about 0.06 eV lower.", "HSE06 puts the conduction bottom near k = (0.5, 0.25, 0), so the electrons' masses may differ from these.", "HSE06 puts the valence top at zone-boundary point k = (0.5, 0.5, −0.5), so the holes' masses may differ from these.", "The gap of these bands, 1.81 eV, is well under HSE06's, 4.26, but HSE06 can overstate the gaps of such compounds, so either may be the nearer.", "The remaining notes are on the crystal's structure and ground state.", "The magnetic order is undecided, since the lowest states are too close to rank with confidence."], "on_the_method": {"known_error": "We have no test on magnets or on bands as narrow as its electrons' and holes', whose masses depend strongly on the functional, and whose real carriers often hop as small polarons."}}, "run_times": {"this_property": ["r²SCAN+rVV10 single point with band energies, 8 runs (76 atoms, 72 k-points, spin-polarised): from 36 s (bands at 1 k-point) to 3.0 min (bands at 160 k-points) on 16 vCPUs (AMD EPYC), summing to 15 min.", "BoltzTraP2, band interpolation and Boltzmann transport (76 atoms, 13 bands, 181 irreducible k-points): 6 s on 4 vCPUs (AMD EPYC).", "Together these used 4.0 vCPU-hours."]}}